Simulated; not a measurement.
{"formula": "Li3Mg2SbO6", "space_group": "C2/m", "property": "spin–orbit splittings at the band edges", "method": {"name": "r²SCAN with spin–orbit coupling", "program": "dft", "known_error": "In our tests on 11 semiconductors with no atom heavier than tellurium, r²SCAN's split-off energies were typically 5% under the measured ones (in Carrier and Wei, arXiv:cond-mat/0403409), while its gaps are usually too narrow, and its spin splittings have had only one test against measurement (Sakano et al., arXiv:1205.3005)."}, "notes": ["The bands, and so the gap, were made self-consistent with spin–orbit coupling, with no atom moved.", "The crystal has an inversion, which with time reversal keeps every level twofold, so no band's spins are split.", "Coordinates of k are in the reciprocal axes of the conventional cell.", "The remaining notes are on the crystal's structure and ground state.", "The gap in r²SCAN is typically 20 to 30% too narrow, by our tests."], "caution": "The crystal's structure or ground state is in some doubt; see the notes after the results.", "values": {"r²SCAN_gap_without_the_coupling_eV": 4.67, "r²SCAN_gap_with_the_coupling_eV": 4.67, "valence_top_at": "near k = (0.32, 0.4, −0.13)", "conduction_bottom_at": "Γ", "valence_spin_splitting_meV": 0, "valence_spin_splitting_coefficient_α_eV_Å": 0, "conduction_spin_splitting_meV": 0, "conduction_spin_splitting_coefficient_α_eV_Å": 0}, "structure": {"cell": {"a": 5.198, "b": 8.989, "c": 5.164, "beta": 109.77}, "sites": [["Li", "2a", 0, 0, 0], ["Li", "4g", 0, 0.3321, 0], ["Mg", "4h", 0, 0.1666, 0.5], ["Sb", "2d", 0, 0.5, 0.5], ["O", "4i", 0.2575, 0, 0.7265], ["O", "8j", 0.236, 0.3405, 0.7302]], "relaxed_in": "r²SCAN", "starting_structure": "a calculated one, made by putting other elements into a structure from the Materials Project or the Crystallography Open Database and relaxing it with the learned potential PET-OMat"}, "ground_state": {"method": "r²SCAN", "program": "dft", "energy_above_hull_meV_per_atom": 9, "magnetic_order": "none"}, "notes_on_the_results": {"notes": ["Without the coupling, neither edge is a threefold level that lies clear of the other bands, so no split-off energy is given.", "The remaining notes are on the crystal's structure and ground state.", "The crystal lies 9 meV per atom above another structure of this formula, one from our own calculations in space group C2."]}, "run_times": {"this_property": ["r²SCAN+SOC single point with band energies (12 atoms, 100 k-points, with a search for the band edges over many further k-points): 8 s on 16 vCPUs (Intel Xeon)."]}}